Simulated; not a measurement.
{"formula": "Ti2Cr4Al3C3", "space_group": "C2/c", "property": "relaxed structure and formation energy", "method": {"name": "r²SCAN", "program": "dft", "known_error": "On magnetic metals in our tests, it missed measured formation enthalpies by 0.08 eV per atom and volumes by 2% on average. Its competing phases and elements may have used any of our builds. Put on one zero, their energies agreed within 0.13 meV per atom in nine of ten, but about one magnetic run in fifty ended in another state."}, "notes": ["A learned potential took the relaxation's first steps, and DFT finished it. No distortion of lower symmetry was looked for, except any that an order of spins or orbitals brings, so the crystal may be unstable against one.", "The hull is built from a list of measured and predicted phases of these elements, in the same method. Most of those were relaxed by a learned potential and then loosely by DFT, which in a few left the potential's cell as it was.", "In our tests the cohesive energies of 22 transition metals missed by 0.4 eV per atom on average, and a compound carries its elements' errors in proportion.", "The states at the Fermi level are averaged over about 0.1 eV.", "A label such as Cr1 counts that element's sites, in the structure's order.", "Our list of phases has no other structure of this formula, so none was compared.", "r²SCAN puts the magnetic metals Cr, Fe and Co too low in energy beside many of their compounds, so one that has been made can seem unstable, most of all where that element is among its competing phases. In our tests, the formation energies of CoSb, Co₂P, Zr₂Co, HfCo₂, FeGe, FeSi and Cr₃Si lay about 0.1 to 0.2 eV per atom above measured ones, but those of Pt's alloys with Cr or Fe (CrPt₃, FePt, FePt₃ and Fe₃Pt) lay about as far below.", "r²SCAN can give a metal moments that are too large, or that the real one lacks, and can choose the wrong order."], "values": {"formation_energy_eV_per_atom": -0.388, "energy_above_hull_meV_per_atom": 68, "cohesive_energy_eV_per_atom": 5.13, "band_gap_eV": 0.0, "states_at_fermi_level_per_eV_per_atom": 0.39, "unenhanced_sommerfeld_coefficient_mJ_per_K2_per_mol_of_atoms": 0.91, "density_g_per_cm3": 4.86, "volume_Å3_per_atom": 11.99, "magnetic_order": "antiferromagnetic", "kind_of_order_is_decided_in_this_method": true, "net_moment_μB_per_formula_unit": 0.0, "dimensions_of_bonding": 3, "is_polar": false, "nearest_neighbours_Å": {"Cr–C": 1.97, "Ti–C": 2.11, "Cr–Al": 2.69}, "neighbours": {"Ti": "3 C at 2.11 Å, 3 Al (1 at 2.80 and 2 at 2.82 Å), 8 Cr (2 at 2.83, 2 at 2.92 and 4 at 2.95 Å) and 1 Ti at 2.99 Å", "Cr1 and Cr2": "3 C at 1.97 to 1.98 Å, 5 Cr at 2.67 to 2.94 Å, 3 Al at 2.69 Å and 4 Ti at 2.83 to 2.95 Å", "Al1 and Al2": "4 Cr at 2.69 Å, 4 Al at 2.71 Å and 2 Ti at 2.80 to 2.82 Å", "C1 and C2": "4 Cr at 1.97 to 1.98 Å and 2 Ti at 2.11 Å [CCr₄Ti₂ octahedron, angles 85 to 96°]"}, "lowest_mixture_of_other_formulas": [{"formula": "Ti2Cr2AlC3", "space_group": "P6_3/mmc", "share_of_atoms": 0.667, "formation_energy_eV_per_atom": -0.568, "structure_is_from": "our own calculations"}, {"formula": "CrAl", "space_group": "Pm-3m", "share_of_atoms": 0.333, "formation_energy_eV_per_atom": -0.232, "structure_is_by_analogy": true}], "energy_above_that_mixture_meV_per_atom": 68}, "structure": {"cell": {"a": 8.795, "b": 5.08, "c": 13.211, "beta": 102.93}, "sites": [["Ti", "8f", 0.05, 0.0823, 0.9037], ["Cr", "8f", 0.1098, 0.414, 0.08], ["Cr", "8f", 0.2245, 0.4173, 0.42], ["Al", "4e", 0, 0.523, 0.25], ["Al", "8f", 0.1967, 0.1126, 0.2502], ["C", "4c", 0.25, 0.25, 0], ["C", "8f", 0.0843, 0.2526, 0.5]], "relaxed_in": "r²SCAN", "before_relaxation": {"source": "a calculated one from the Open Quantum Materials Database", "space_group": "C2/c", "cell": {"a": 8.809, "b": 5.097, "c": 13.019, "beta": 103.27}, "sites": [["Ti", "8f", 0.0473, 0.0822, 0.8961], ["Cr", "8f", 0.1084, 0.4115, 0.0768], ["Cr", "8f", 0.2271, 0.4189, 0.4232], ["Al", "4e", 0, 0.4712, 0.25], ["Al", "8f", 0.2221, 0.1373, 0.25], ["C", "4c", 0.25, 0.25, 0], ["C", "8f", 0.0839, 0.2511, 0.5]]}}, "notes_on_the_results": {"notes": ["Through its 3 C, Ti shares edges with 1 Ti and 2 Cr, and corners with 1 Ti (Ti–C–Ti 180°) and 8 Cr. Through its 3 C, each Cr shares edges with 1 Ti and 2 Cr, and corners with 4 Ti and 5 Cr (Cr–C–Cr 95 to 180°). That count leaves out Al.", "The formation energy is relative to ω-Ti (lower in r²SCAN than its usual form), antiferromagnetic bcc Cr, fcc Al and graphite."]}, "run_times": {"relaxation_and_ground_state": ["The learned potential PET-OMat, first guess at the structure, which DFT may not use (24 atoms): 11 s on 4 vCPUs (AMD EPYC).", "r²SCAN single point (24 atoms, 36 k-points, spin-polarised): 33 s on 4 vCPUs (AMD EPYC).", "r²SCAN single point, 55 runs: from 10 s (24 atoms, 160 k-points, light settings) to 3.0 min (24 atoms, 160 k-points, spin-polarised, light settings) on 16 vCPUs (AMD EPYC), summing to 53 min.", "r²SCAN relaxation, 5 runs (spin-polarised): from 41 s to 69 s (both of those: 24 atoms, 120 k-points, 7 steps) on 16 vCPUs (AMD EPYC), summing to 4.5 min.", "r²SCAN single point, 3 runs (24 atoms, 160 k-points, spin-polarised, light settings): 12 to 18 min each on 16 vCPUs (AMD EPYC), summing to 49 min.", "r²SCAN single point with band energies (24 atoms, 300 k-points, bands at 219 k-points, spin-polarised): 1.9 min on 16 vCPUs (AMD EPYC).", "Together these used 29 vCPU-hours."]}}